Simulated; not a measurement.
{"formula": "Cr2Rh9Pd", "space_group": "P4/mmm", "property": "magnetocrystalline anisotropy and orbital moments", "method": {"name": "r²SCAN with spin–orbit coupling, in the projected form, by second variation, summed by tetrahedra", "program": "dft", "known_error": "On 20 ferromagnetic metals in our tests, given their measured structures and orders, it had the measured easy direction for 16 and the anisotropy constant within a factor of two for 10, but another order can reverse its sign. r²SCAN has no unique form for spins that can tilt. On 60 random magnets with small cells, in the DFT code but with smearing, older PAW data and coarser k-meshes, the spin–orbit part in its multicollinear form, which we trust less, differed from the projected form's by a median of 21%, and had the other sign for 6. In the projected form, second variation came within 10% of self-consistent runs for 56 of the 58 of those that had both."}, "notes": ["The anisotropy is for 0 K, and includes the dipolar energy. We haven't tested the orbital moments against measurements.", "An element's sites are numbered as they come in the structure.", "The remaining notes are on the crystal's structure and ground state.", "r²SCAN puts the magnetic metals Cr, Fe and Co too low in energy beside many of their compounds, so one that has been made can seem unstable, most of all where that element is among its competing phases.", "r²SCAN can give a metal moments that are too large, or that the real one lacks, and can choose the wrong order."], "values": {"anisotropy_constant_MJ_per_m3": 0.32, "anisotropy_energy_meV_per_magnetic_atom": 0.17, "easy_axis": "c", "direction_is_clear_of_the_k_point_error": true, "spin_magnetisation_T": 0.16, "orbital_moments_μB": {"spins along c": {"Cr": 0.01, "Rh1": 0.038, "Rh2": 0.033, "Rh3": 0.041, "Rh4": 0.038, "Pd": 0.013}, "spins along a": {"Cr": 0.009, "Rh1": 0.036, "Rh2": 0.036, "Rh3": 0.035, "Rh4": 0.04, "Pd": 0.018}}}, "structure": {"cell": {"a": 3.795, "c": 11.421}, "sites": [["Cr", "2g", 0, 0, 0.3332], ["Rh", "1c", 0.5, 0.5, 0], ["Rh", "2e", 0, 0.5, 0.5], ["Rh", "2h", 0.5, 0.5, 0.3355], ["Rh", "4i", 0, 0.5, 0.1719], ["Pd", "1a", 0, 0, 0]], "relaxed_in": "r²SCAN", "starting_structure": "a calculated one from the Alexandria database"}, "ground_state": {"method": "r²SCAN", "program": "dft", "energy_above_hull_meV_per_atom": 17, "magnetic_order": "ferromagnetic"}, "notes_on_the_results": {"notes": ["Spin–orbit coupling is added to the collinear state by second variation. In r²SCAN the spin moments within atomic spheres are Cr 2.65, Rh1 −0.42, Rh2 −0.28, Rh3 −0.33, Rh4 −0.40, Pd −0.25 μB. The magnetic atoms are taken to be those of Cr.", "The easy axis is c. Spins at right angles to it, along a, cost 0.166 meV per magnetic atom more, so K = 0.324 MJ/m³, to within about 0.036 from the k-points and how they are summed.", "In meV per magnetic atom, the energy along a less that along c is made of +0.193 from spin–orbit coupling in second variation with smearing, −0.003 from removing the smearing and −0.023 from the dipolar fields between the atoms (without a sample's shape). Half the change in each element's spin–orbit energy is Cr −0.023, Rh +0.033, Pd +0.177. That splits what two elements cause together equally between them, and would add up to the first part if second order were exact.", "Orbital moments are means over a site's atoms, projected on orthogonalised (Löwdin) atomic orbitals, in second variation, and positive where parallel to the atom's spin.", "The anisotropy field 2|K|/M would be 5.2 T and the hardness 4.05, but no field, magnetic hardness or energy product is given as a value where μ₀M is under 0.2 T.", "The dipolar part is summed over the spin density of the run without spin–orbit coupling. It leaves out each atom's field on itself, taking an atom to be all the points that lie nearest to it.", "In its projected form, r²SCAN sees the spin density only along the direction that is being tested, so a tilt of the spins away from that direction has no exchange field.", "The finest k-mesh has 7,776 points. The directions' energies are summed on it by tetrahedra, which have no smearing but converge more slowly with the k-mesh. The density, the spin and orbital moments and the elements' shares have a Gaussian smearing of 0.1 eV. The PAW data and the cutoff, of 528 eV, are the defaults of the DFT code."]}, "run_times": {"this_property": ["r²SCAN single point (12 atoms, 288 k-points, spin-polarised): 69 s on 8 vCPUs (Intel Xeon).", "NumPy and SciPy, dipolar sum over the spin density: 11 s on 8 vCPUs (Intel Xeon).", "r²SCAN single point with force-theorem magnetic anisotropy, continued from the converged state, 2 runs (12 atoms, 288 k-points, spin-polarised): 9.0 min (2,304-point k-mesh for the non-self-consistent bands) and 14 min (7,776-point k-mesh for the non-self-consistent bands) on 8 vCPUs (Intel Xeon).", "Together these used 3.2 vCPU-hours."]}}